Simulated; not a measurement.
{"formula": "NbO2", "space_group": "P4_2/mnm", "property": "plasma frequency and Fermi velocity", "method": {"name": "r²SCAN", "program": "The DFT code and BoltzTraP2 26.3.1", "known_error": "In our tests on 28 metals, its plasma frequencies missed the measured ones by 13% in the median and were mostly too high, most of all in the magnets Fe and FeSn, at 1.7 and 2.6 times the measured."}, "notes": ["BoltzTraP2 interpolated the bands from 273 irreducible k-points. The sums over the Fermi surface are at 300 K, without spin–orbit coupling. The plasma frequency is Drude's, unscreened. All electrons are taken to have one mean free path λ, which isn't calculated. Correlations that make electrons heavier are left out.", "The remaining notes are on the crystal's structure and ground state.", "A real form can lie above another if it is made at high pressure or temperature. DFT can also misrank two forms, as r²SCAN puts rutile above anatase, and hcp Co above bcc."], "values": {"plasma_frequency_eV": 4.6, "rms_fermi_velocity_1e5_m_per_s": 4.43, "resistivity_times_mean_free_path_1e-16_ohm_m2": 11.5, "lowest_plasma_frequency_eV": 3.05, "highest_plasma_frequency_eV": 6.69, "resistivity_times_mean_free_path_along_best_axis_1e-16_ohm_m2": 6.23, "resistivity_times_mean_free_path_along_worst_axis_1e-16_ohm_m2": 19.9}, "structure": {"cell": {"a": 4.94, "c": 2.895}, "sites": [["Nb", "2a", 0, 0, 0], ["O", "4f", 0.2873, 0.2873, 0]], "relaxed_in": "r²SCAN", "starting_structure": "a calculated one from the Materials Project"}, "ground_state": {"method": "r²SCAN", "program": "dft", "energy_above_hull_meV_per_atom": 51, "magnetic_order": "none"}, "notes_on_the_results": {"notes": ["The plasma frequency is 3.05 eV in the ab plane and 6.69 along c, with a root mean square of 4.60.", "The resistivity times λ is 19.9 × 10⁻¹⁶ Ω m² in the ab plane and 6.23 along c, with a harmonic mean of 11.5.", "The remaining notes are on the crystal's structure and ground state.", "The crystal lies 51 meV per atom above another structure of this formula, one from the Materials Project in space group I4_1/a."]}, "run_times": {"this_property": ["r²SCAN single point with band energies, 3 runs (6 atoms, 576 k-points): from 6 s (bands at 110 k-points) to 9 s (bands at 273 k-points) on 4 vCPUs (AMD EPYC), summing to 21 s.", "BoltzTraP2, band interpolation and Boltzmann transport, 2 runs (6 atoms, 3 bands): 4 s (110 irreducible k-points) and 4 s (273 irreducible k-points) on 4 vCPUs (AMD EPYC).", "Together these used 1.9 vCPU-minutes."]}}